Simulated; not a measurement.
{"material": "Pm-3m LaAlO₃(110) on Fm-3m HfN(100)", "what": "A dielectric film's permittivity, and the inverse capacitance of its ideal interface, calculated in r²SCAN+rVV10", "check_against_measurements": "The interface capacitance from this method failed its check against measurements, so it is only an ideal, abrupt interface's and shouldn't be taken for a real device's. On six measured capacitors it did worse than guessing, being about 60 m²/F too low for two of amorphous Al₂O₃, for which sapphire stood in, and from 7 too low to 9 too high for the others. The permittivities were far better than guessing, but also missed the bars that were set beforehand: the static one through a few crystals with soft modes, and the electronic one narrowly.", "cell": {"method": "Both lattices are from r²SCAN+rVV10 in VASP, and the electrode is strained to fit the film. This is the pair's smallest fit, whose faces needn't be those that would grow. The learned potential PET-MAD, with D3's dispersion, relaxed 32 placings and chose the endings and how the two lie. r²SCAN+rVV10 in our DFT code then relaxed the stack to 0.01 eV/Å, within any symmetry that it nearly had, and with the electrode's last 3 Å held where that potential left it. The DFT runs have no spin. It wasn't searched for unstable modes, and nothing tests whether the two would react.", "film": {"bulk_lattice_lengths_A": [3.775, 3.775, 3.775], "atoms": 120, "thickness_between_outer_atoms_A": 20.8, "plane_at_the_interface_before_relaxing": "3 O"}, "electrode": {"bulk_lattice_lengths_A": [4.514, 4.514, 4.514], "atoms": 60, "thickness_between_outer_atoms_A": 9.2, "plane_at_the_interface_before_relaxing": "6 Hf and 6 N", "strain_in_the_plane": "+2.4% and −3.4%"}, "shortest_distance_across": "2.09 Å, from the electrode's Hf to the film's O"}, "definitions": "The permittivity is along the film's normal. For a film of thickness t, 1/C per area is t/(ε ε₀) plus this one interface's inverse capacitance, and a capacitor's other interface adds its own. t counts from where the film would begin if all its atoms had the density of its middle, and each Å by which that plane is moved into the film adds 11.29/ε m²/F. A negative value only means that the film acts thinner than t. The added oxide thickness is the same quantity in Å of SiO₂. The electrode's imperfect screening is included. A small part of that, the Fermi level's rise within its bands, was worked out from its levels outside the program. Here t counts from 1.68 Å above the electrode's highest atom. Our DFT code's own output counts t from the input's dielectric_boundary, midway between the two sides, and lacks that small part, so it prints another value.", "with_relaxed_ions": {"method": "r²SCAN+rVV10, on 4×3 k-points with 0.15 eV of Gaussian smearing. A charged sheet over the film draws in 3×10¹² holes per cm², and the values come from a straight line through the potential's change in the film. The ions relax in its field, at 0 K, with the film free along its normal and in shear but clamped in its plane. Constant forces cancel those that the first relaxation left. Electrons were tried first, with frozen ions, and gave no value.", "program": "Our DFT code (PAW, 500 eV)", "known_error": "The permittivity was a median of 4% from measurements at room temperature, on 39 crystals, but four of the five measured above 30 came out 18 to 110% too high. The inverse capacitance failed its check, and in trials on about 40 stacks a thicker film, a tighter relaxation or an electrode's finer k-mesh moved it by up to 0.8 m²/F, but for one that then fell into another structure.", "warnings": ["Some of these results are doubtful; see the notes after them."], "errors_from_the_lines_bend_and_any_leak_alone": {"permittivity": 0.5, "inverse_capacitance_m2_per_F": 0.07}, "static_permittivity": 29.7, "inverse_interface_capacitance_m2_per_F": 1.1, "added_oxide_thickness_A": 0.4, "notes_on_the_results": {"warnings": ["The gate stack's results may be far off because 0.2% of the carriers leaked into the film. Try fewer carriers or a smaller smearing width. If the film atoms closest to the channel are conducting, move dielectric_boundary past them.", "The gate stack's results may be inaccurate because the permittivity varies by 1.5% near the middle of the film. Use a thicker film of one material."]}}, "with_frozen_ions": {"method": "r²SCAN+rVV10, on 4×3 k-points with 0.15 eV of Gaussian smearing. A charged sheet over the film draws in 3×10¹² holes per cm², and the values come from a straight line through the potential's change in the film. The ions are frozen. Electrons were tried first, with frozen ions, and gave no value.", "program": "Our DFT code (PAW, 500 eV)", "known_error": "The permittivity was 5% too high on average, against 36 measured crystals. This inverse capacitance wasn't compared with measurements. A k-mesh twice as fine moved it by up to 0.3 m²/F on ten electrodes. VASP repeated it within 0.5 on five of the six stacks that had a value in both codes.", "errors_from_the_lines_bend_and_any_leak_alone": {"permittivity": 0.02, "inverse_capacitance_m2_per_F": 0.1}, "electronic_permittivity": 4.51, "inverse_interface_capacitance_m2_per_F": 0.7, "added_oxide_thickness_A": 0.3}, "bulk_crystal": {"method": "The dielectric response of the film's bulk crystal in r²SCAN+rVV10, along the film's normal, at 0 K and in a fixed cell", "program": "our DFT code", "known_error": "Against measurements, the electronic value was 5% too high on average (41 crystals). The static one was a median of 5% off (43), but up to 60% too high where a mode is soft, and over three times too high in rutile.", "pressure_at_this_lattice_GPa": 0.5, "static_permittivity": 29.5, "electronic_permittivity": 4.48}, "structure": {"about": "As relaxed above. The first 120 atoms are the film's.", "cell_in_the_plane_A": [[3.775, 5.338], [-7.55, 5.338]], "symbols": "O La Al O O O La Al O O O La Al O O O La Al O O O La Al O O O La Al O O O La Al O O O La Al O O O La Al O O O La Al O O O La Al O O O La Al O O O La Al O O O La Al O O O La Al O O O La Al O O O La Al O O O La Al O O O La Al O O O La Al O O O La Al O O O La Al O O O La Al O O O La Al O O Hf N Hf N Hf N Hf N Hf N Hf N Hf N Hf N Hf N Hf N Hf N Hf N Hf N Hf N Hf N Hf N Hf N Hf N Hf N Hf N Hf N Hf N Hf N Hf N Hf N Hf N Hf N Hf N Hf N Hf N", "positions_A": "-1.91 6.95 37.94; -3.80 7.93 37.01; -1.91 5.47 36.87; -3.80 5.17 37.03; -1.91 9.24 35.77; -1.91 6.52 35.41; -3.80 10.61 34.25; -1.91 7.98 34.27; -3.80 8.00 34.28; -1.91 6.74 32.82; -5.68 4.05 33.01; -3.80 7.97 31.59; -5.68 5.31 31.59; -3.80 10.63 31.59; -5.68 3.92 30.31; -1.91 6.58 30.19; -3.80 5.30 28.91; -1.91 7.97 28.91; -3.80 7.97 28.91; -1.91 6.68 27.53; -5.68 4.01 27.62; -3.80 7.97 26.24; -1.91 5.30 26.24; -3.80 5.31 26.24; -1.91 9.27 24.95; -1.90 6.60 24.85; -3.79 5.31 23.57; -1.91 7.97 23.57; -3.80 7.95 23.57; -1.87 6.68 22.16; -5.68 4.02 22.30; -3.80 7.97 20.92; -1.92 5.30 20.84; -3.79 5.44 20.91; -5.50 3.89 19.70; -1.73 6.56 19.37; -3.86 5.24 18.19; -1.93 8.08 18.29; -3.73 7.84 18.44; -2.18 9.51 17.19; -5.68 6.95 37.94; -0.02 2.59 37.01; -5.68 5.46 36.87; -3.80 10.51 37.03; 1.87 3.90 35.77; -5.68 6.52 35.41; -0.02 5.28 34.25; 1.87 2.64 34.27; -0.02 2.66 34.28; -5.68 6.73 32.83; 1.87 4.05 33.01; -0.02 2.63 31.59; 1.87 5.32 31.58; -0.02 5.30 31.59; 1.87 3.93 30.29; -5.69 6.59 30.19; -0.02 -0.04 28.91; 1.86 2.63 28.91; -0.02 2.64 28.91; -5.69 6.67 27.54; 1.87 3.99 27.59; -0.02 2.63 26.24; -5.69 5.30 26.24; -0.02 -0.04 26.24; 1.87 3.97 24.89; -5.70 6.62 24.88; -0.03 -0.03 23.56; -5.69 7.97 23.55; -0.03 2.66 23.57; -5.73 6.66 22.22; 1.89 3.94 22.17; -0.07 2.65 20.86; -5.67 5.31 20.93; -3.80 10.62 20.87; 1.92 4.04 19.39; -5.76 6.61 19.54; 3.76 5.40 18.29; -5.63 7.91 18.22; -0.05 2.75 18.30; 2.03 6.40 17.13; -1.91 1.61 37.94; -0.02 7.93 37.01; 1.87 5.47 36.87; -0.02 5.17 37.03; -1.91 3.90 35.77; 1.87 6.52 35.41; -3.80 5.28 34.25; -1.91 2.64 34.27; -3.80 2.66 34.28; -1.91 1.39 32.83; -1.91 4.05 33.01; -3.80 2.63 31.59; -1.91 5.31 31.58; -3.80 5.30 31.59; -1.91 3.92 30.30; -1.91 1.25 30.20; -0.02 5.30 28.91; -1.91 2.63 28.92; -3.80 2.63 28.91; -1.91 1.32 27.55; -1.91 4.00 27.61; -0.02 7.97 26.24; 1.86 5.31 26.24; -0.02 5.30 26.24; -1.92 3.95 24.93; -1.91 1.29 24.90; -0.03 5.29 23.56; -1.91 2.63 23.58; -0.02 7.96 23.58; 1.87 6.61 22.26; -1.95 3.99 22.26; -3.76 2.61 20.96; 1.85 5.30 20.87; -0.04 5.19 20.88; -2.13 3.89 19.61; -2.02 1.38 19.63; 0.05 5.34 18.14; -1.91 2.69 18.12; -0.13 7.89 17.66; -1.93 4.41 17.16; -0.15 7.72 6.20; -1.72 2.82 6.00; -1.72 2.82 8.36; -0.15 7.72 8.34; -0.15 7.71 10.60; -1.72 2.82 10.60; -1.73 2.82 12.82; -0.15 7.72 12.90; -0.16 7.72 15.16; -1.71 2.81 14.99; 2.37 5.94 6.20; -6.75 6.38 6.00; -6.75 6.38 8.36; 2.37 5.94 8.34; 2.37 5.93 10.58; -6.75 6.38 10.61; -6.75 6.37 12.86; 2.37 5.94 12.85; 2.35 5.95 15.11; -6.79 6.35 15.11; -2.66 9.50 6.20; -4.24 4.60 6.00; -4.24 4.60 8.36; -2.66 9.50 8.34; -2.66 9.49 10.59; -4.24 4.60 10.62; -4.23 4.62 12.88; -2.66 9.50 12.86; -2.64 9.51 15.15; -4.20 4.62 15.13; -2.03 5.05 6.20; 0.17 5.49 6.00; 0.17 5.49 8.36; -2.03 5.05 8.34; -2.03 5.05 10.58; 0.17 5.49 10.63; 0.16 5.49 12.89; -2.03 5.05 12.88; -2.03 5.00 15.15; 0.15 5.47 15.21; 0.48 3.27 6.20; -4.86 9.05 6.00; -4.87 9.05 8.36; 0.48 3.27 8.34; 0.49 3.27 10.60; -4.86 9.05 10.62; -4.85 9.05 12.87; 0.48 3.27 12.88; 0.51 3.22 15.07; -4.83 9.11 15.14; -4.55 6.83 6.20; -2.35 7.27 6.00; -2.35 7.27 8.36; -4.55 6.83 8.34; -4.55 6.83 10.60; -2.35 7.27 10.63; -2.35 7.27 12.89; -4.55 6.82 12.89; -4.59 6.89 15.14; -2.35 7.26 15.22"}, "notes_on_the_results": {"warnings": ["At the interface, 1 O of the film's atoms lost at least half of their bonds within it."]}, "run_times": ["structure search with the learned potential PET-MAD and D3 (180 atoms): 406 s on 16 vCPUs (AMD EPYC).", "r²SCAN+rVV10 relaxation of the stack in our DFT code (180 atoms): 2,029 s on 32 vCPUs (AMD EPYC).", "r²SCAN+rVV10 gating of the stack with frozen ions in our DFT code, 2 runs (180 atoms): 736 to 753 s each on 32 vCPUs (AMD EPYC).", "r²SCAN+rVV10 gating of the stack with relaxed ions in our DFT code (180 atoms): 5,988 s on 60 vCPUs (Intel Xeon).", "r²SCAN+rVV10 dielectric response of the bulk crystal in our DFT code (5 atoms): 20 s on 16 vCPUs (AMD EPYC)."]}